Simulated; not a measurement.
{"formula": "MgSn(CO3)2", "space_group": "R-3", "property": "spin–orbit splittings at the band edges", "method": {"name": "r²SCAN with spin–orbit coupling", "program": "dft", "known_error": "In our tests on 11 semiconductors with no atom heavier than tellurium, r²SCAN's split-off energies were typically 5% under the measured ones (in Carrier and Wei, arXiv:cond-mat/0403409), while its gaps are usually too narrow, and its spin splittings have had only one test against measurement (Sakano et al., arXiv:1205.3005)."}, "notes": ["The bands, and so the gap, were made self-consistent with spin–orbit coupling, with no atom moved.", "The crystal has an inversion, which with time reversal keeps every level twofold, so no band's spins are split.", "Coordinates of k are in the reciprocal axes of the conventional cell.", "The remaining notes are on the crystal's structure and ground state.", "The gap in r²SCAN is typically 20 to 30% too narrow, by our tests."], "structure": {"cell": {"a": 4.903, "c": 16.439}, "sites": [["Mg", "3a", 0, 0, 0], ["Sn", "3b", 0, 0, 0.5], ["C", "6c", 0, 0, 0.2607], ["O", "18f", 0.0484, 0.4358, 0.4074]], "relaxed_in": "r²SCAN", "starting_structure": "a calculated one, made by putting other elements into a structure from the Materials Project or the Crystallography Open Database and relaxing it with the learned potential PET-OMat"}, "values": {"r²SCAN_gap_without_the_coupling_eV": 4.09, "r²SCAN_gap_with_the_coupling_eV": 4.04, "valence_top_at": "near k = (0.24, 0.21, 1.19)", "conduction_bottom_at": "zone-boundary point k = (0.5, 0, 0.5)", "valence_spin_splitting_meV": 0, "valence_spin_splitting_coefficient_α_eV_Å": 0, "conduction_spin_splitting_meV": 0, "conduction_spin_splitting_coefficient_α_eV_Å": 0}, "ground_state": {"method": "r²SCAN", "program": "dft", "energy_above_hull_meV_per_atom": 101, "magnetic_order": "none"}, "notes_on_the_results": {"notes": ["Without the coupling, neither edge is a threefold level that lies clear of the other bands, so no split-off energy is given."]}, "run_times": {"this_property": ["r²SCAN+SOC single point with band energies (10 atoms, 81 k-points, with a search for the band edges over many further k-points): 8 s on 16 vCPUs (AMD EPYC)."]}}